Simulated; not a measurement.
{"formula": "VTeSe", "space_group": "C2/m", "property": "electric field gradients and quadrupole couplings", "method": {"name": "r²SCAN+rVV10", "program": "dft", "known_error": "In our tests on 74 crystals, none a known magnet or with a U, 83 quadrupole couplings lay typically 10% from the measured ones, but small ones can be far off, and in four salts with nearly degenerate d orbitals Fe's Mössbauer splittings were mostly 1.6 to 3 times too large."}, "notes": ["The gradients are for atoms at rest. Vzz is the tensor's principal value of largest size. A coupling is the size of eQVzz/h, for the isotope's tabulated quadrupole moment Q (Stone, IAEA, INDC(NDS)-0833, 2021).", "Spin–orbit coupling is left out, which can move the gradients at and beside Te. In our tests it moved some heavy elements' by next to nothing, and Bi's in Bi₂Se₃ by over half.", "The gradients are those of the magnetic state, whose order, uneven filling of the orbitals or slight distortion can give a site a gradient or an asymmetry that the structure's symmetry forbids. Where it makes a site's atoms differ, the largest is given. An NQR line leaves out the hyperfine field of that order, which would split it.", "The remaining notes are on the crystal's structure and ground state.", "Without a U, r²SCAN+rVV10 can turn an insulating sulfide or selenide with moments into a metal, as r²SCAN did GaV₄S₈ in our tests, though most such metals had no gap in HSE06 either.", "r²SCAN+rVV10 can give a metal moments that are too large, or that the real one lacks, and can choose the wrong order."], "caution": "Some of these results are doubtful; see the notes after them.", "structure": {"cell": {"a": 13.245, "b": 3.385, "c": 6.449, "beta": 99.97}, "sites": [["V", "4i", 0.2452, 0, 0.2948], ["Te", "4i", 0.1314, 0, 0.8892], ["Se", "4i", 0.3753, 0, 0.6187]], "relaxed_in": "r²SCAN+rVV10", "starting_structure": "a calculated one from the Alexandria database"}, "values": {"sites": {"V": {"Vzz_1e21_V_per_m2": 3.79, "asymmetry": 0.7, "Vzz_axis": "along b", "isotope": "51V", "quadrupole_coupling_size_MHz": 4.77, "highest_NQR_line_MHz": 0.968}, "Te": {"Vzz_1e21_V_per_m2": 34.4, "asymmetry": 0.32}, "Se": {"Vzz_1e21_V_per_m2": -7.31, "asymmetry": 0.05}}}, "ground_state": {"method": "r²SCAN+rVV10", "program": "dft", "energy_above_hull_meV_per_atom": 76, "magnetic_order": "antiferromagnetic", "kind_of_order_is_decided_in_this_method": false}, "notes_on_the_results": {"notes": ["By Löwdin's projections, V's d orbitals hold 3.84 electrons, and dxy + dx²−y² − (dxz + dyz)/2 − dz² is +0.17, with z along the axis of Vzz. These counts move charge from anions to cations, so they compare only between sites with like neighbours, and to about 0.03 electron. A positive imbalance makes Vzz more positive, but uneven p orbitals, which aren't counted, often outweigh it.", "At Te and Se, a coarser mesh of k-points may change the gradient by up to a quarter, or by 0.04 × 10²¹ V/m² where it is small.", "The remaining notes are on the crystal's structure and ground state.", "The magnetic order is undecided, since the lowest states are too close to rank with confidence."]}, "run_times": {"this_property": ["r²SCAN+rVV10 single point with electric field gradients, 2 runs (12 atoms, spin-polarised): 35 s (324 k-points) and 71 s (704 k-points) on 16 vCPUs (AMD EPYC).", "r²SCAN+rVV10 single point (12 atoms, 324 k-points, spin-polarised): 44 s on 16 vCPUs (AMD EPYC).", "Together these used 40 vCPU-minutes."]}}